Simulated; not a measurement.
{"title": "Ga(CH₃)₂* + H* → GaCH₃* + CH₄(g), at two bonded surface atoms (In–H and N–Ga(CH₃)₂) on InN(10-10)", "sort": "elimination from an adsorbed fragment", "process": "epitaxy on InN from the vapour, or its doping, pretreatment or contamination", "equation": "Ga(CH₃)₂* + H* → GaCH₃* + CH₄(g)", "surface": "InN(10-10): the unreconstructed m-plane. It is clean but for the reacting site. The site is two bonded surface atoms (In and N), of which the first bears H and the second Ga(CH₃)₂. In the equation, * marks a group on the surface.", "series": [{"series": "elimination from an adsorbed fragment, as the crystal changes (reaction: Ga(CH₃)₂* + H* → GaCH₃* + CH₄(g); face: (10-10); cover of the other sites: none; site: two bonded surface atoms; group's atom: the anion)", "what_changes": "the crystal", "here": "InN, at two bonded surface atoms (In–H and N–Ga(CH₃)₂)"}, {"series": "elimination from an adsorbed fragment, as the reaction changes (crystal: InN; face: (10-10); cover of the other sites: none; site: two bonded surface atoms; group's atom: the anion)", "what_changes": "the reaction", "here": "Ga(CH₃)₂* + H* → GaCH₃* + CH₄(g), at two bonded surface atoms (In–H and N–Ga(CH₃)₂)"}], "method": {"slab": "The slab has 6 atomic layers, and was built at the bulk's r²SCAN+rVV10 lattice constants. Its lowest two layers are held, as is the underside's ending of H. The top's reconstruction and cover were chosen, and weren't tested against others. For this record DFT relaxed all but the 48 held atoms of the slab's 122 (GaIn₄₈C₂H₂₃N₄₈), in a periodic cell of 14.15 by 11.41 Å at 90° (1.61 nm²) that is 25 Å high.", "dft": "Plane-wave PAW DFT in our DFT code, with a cutoff of 510 eV (around which the plane waves fade out), a 2×2 mesh of k-points shifted from Γ by 0.5 and 0.5 of a step, Gaussian smearing of 0.02 eV and a dipole correction. Each gas is one molecule in a box, at the same cutoff. Structures were converged on r²SCAN+rVV10's own forces, to 0.03 eV/Å unless a doubt says otherwise, by our optimiser, in which a learned potential only chooses the next point. Each energy is then a single point with a search for lower electronic states, magnetic ones included. The values in HSE06-D3(BJ), rev-vdW-DF2 and RPBE are such single points on r²SCAN+rVV10's structures, and not those methods' own minima or saddles. RPBE has no dispersion term, so can put a state that dispersion binds, as it does a large adsorbed molecule, far too high.", "search": "Paths were searched with the potential PET-MAD (PET-MAD-S 1.6, learned from r²SCAN without spin), with D3(BJ) added. From 2 choices of reacting atoms it relaxed 112 poses with the bonds half made, tried to climb from 16 of them to saddles, and drove the bonds from 10 other starts, and found 14 paths, repeats included. 3 of the lowest paths were then tried in DFT. The record gives one that runs downhill from the gas if there is one, and otherwise the lowest, preferring those without side reactions. Each saddle has a negative curvature in DFT, and was followed down on both sides. A lower path, or another reaction altogether, may exist.", "zero_point_terms": "They are harmonic, from the vibrations of 14 atoms at and around the reacting bonds, with all the others held. Each is for r²SCAN+rVV10's own states, and needn't suit a method whose value is between others."}, "known_errors": ["This sort of step hasn't been checked against measurements. Where 17 of our saddles' energies from the gas were set against experiments, mostly for small molecules on silicon and metals, r²SCAN+rVV10 was off by 0.38 eV on average (70% of their mean size), and too low in 16. On the same structures the error was 0.30 eV (55%) in rev-vdW-DF2, 0.28 eV (51%) in RPBE.", "In 94 random steps of this kind, a second search with two to four times the tries found a path more than 0.1 eV lower, or one with no barrier, in 6, where barriers averaged 1.0 eV. Six slower ones hadn't ended, and neither search can find a mechanism that wasn't among its routes.", "On our structures, mostly of non-metals, VASP's single points repeated 133 of r²SCAN+rVV10's barriers to 0.008 eV on average (1% of their mean size), and 159 reaction energies to 0.012 eV (1%). A finer k-mesh moved such values by under 0.01 eV on average (under 1%), and by 0.17 eV at most.", "Energies are electronic ones, extrapolated to no smearing, with no zero-point, thermal or entropy terms and no spin–orbit coupling. They hold for this slab and coverage, and the slab's size wasn't varied for this case."], "doubts": ["Some of these results are doubtful; see the notes after them."], "reacting_bonds": {"site_and_mechanism": "the group's CH₃ leaves with the other site's H", "bonds_to_form": ["C119–H113"], "bonds_to_break": ["Ga114–C119", "In2–H113"]}, "outcome": "One saddle was found on the path.", "values": [{"quantity": "barrier", "definition": "The energy of the saddle less that of the surface before the step. The path itself starts 0.09 eV above the latter, and no barrier between those two was calculated.", "eV": {"r²SCAN+rVV10": 1.79, "HSE06-D3(BJ)": 2.01, "rev-vdW-DF2": 1.59, "RPBE": 1.63}, "agreement": "The slab's 3 methods with dispersion span 0.42 eV, or 23% of r²SCAN+rVV10's value.", "zero_point_term_to_add_eV": {"r²SCAN+rVV10": -0.07}}, {"quantity": "reverse barrier", "definition": "The energy of the saddle less that of the path's end.", "eV": {"r²SCAN+rVV10": 1.64, "HSE06-D3(BJ)": 1.63, "rev-vdW-DF2": 1.78, "RPBE": 1.92}, "agreement": "The slab's 3 methods with dispersion span 0.15 eV, or 9% of r²SCAN+rVV10's value.", "zero_point_term_to_add_eV": {"r²SCAN+rVV10": -0.17}}, {"quantity": "reaction energy", "definition": "The energy of the products apart less that of the surface before the step. It's negative where the step releases energy. The surface after was relaxed from this path's end, and may not be in its lowest form.", "eV": {"r²SCAN+rVV10": 0.39, "HSE06-D3(BJ)": 0.65, "rev-vdW-DF2": -0.02, "RPBE": -0.44}, "agreement": "The slab's 3 methods with dispersion lie on both sides of zero, and span 0.67 eV, or 172% of r²SCAN+rVV10's value. RPBE, without dispersion, has the opposite sign to r²SCAN+rVV10.", "zero_point_term_to_add_eV": {"r²SCAN+rVV10": 0.06}}, {"quantity": "reaction energy to the lowest product found", "definition": "The same equation's energy, to the lowest product of a separate search over sites and conformers, which a learned potential proposed and DFT relaxed. No path to that product was calculated. This case's series take this value. Its route or site, before it relaxed: the group's CH₃ leaves with the other site's H. In it In2 is bonded to N6, N22 and N23; Ga114 is bonded to N6, C119 and In10.", "eV": {"r²SCAN+rVV10": 0.02, "HSE06-D3(BJ)": 0.08, "rev-vdW-DF2": -0.19, "RPBE": -0.67}, "agreement": "The slab's 3 methods with dispersion disagree on the sign, and span 0.27 eV."}, {"quantity": "reaction energy before anything leaves", "definition": "The energy of the path's end less that of the surface before the step.", "eV": {"r²SCAN+rVV10": 0.14, "HSE06-D3(BJ)": 0.38, "rev-vdW-DF2": -0.19, "RPBE": -0.29}, "agreement": "The slab's 3 methods with dispersion disagree on the sign, and span 0.57 eV, or 407% of r²SCAN+rVV10's value. RPBE, without dispersion, has the opposite sign to r²SCAN+rVV10.", "zero_point_term_to_add_eV": {"r²SCAN+rVV10": 0.1}}, {"quantity": "desorption energy of what leaves", "definition": "The energy of the products apart less that of the path's end. It includes the surface's relaxation afterwards, and no barrier to it was searched for.", "eV": {"r²SCAN+rVV10": 0.25, "HSE06-D3(BJ)": 0.26, "rev-vdW-DF2": 0.17, "RPBE": -0.15}, "agreement": "The slab's 3 methods with dispersion agree on the sign, and span 0.09 eV, or 36% of r²SCAN+rVV10's value. RPBE, without dispersion, has the opposite sign to r²SCAN+rVV10.", "zero_point_term_to_add_eV": {"r²SCAN+rVV10": -0.04}}], "rate_constants": {"about": "log₁₀ of rates in s⁻¹ over one saddle at one site, by harmonic transition-state theory. Each takes its method's energies, and r²SCAN+rVV10's quantum vibrations of the atoms that the zero-point terms cover, with those under 50 cm⁻¹ raised to that. The spread is that of the methods with dispersion. It isn't the whole error, since tunnelling, other paths, anharmonic motion and the other atoms' entropy are left out. None is given where a barrier is too low for the theory, or from a molecule that the method binds by under 3kT. They haven't been checked against measurements, and aren't rates of growth or etching.", "tables": [{"of": "From the surface before the step over the saddle.", "rates": [{"celsius": 400, "log10_per_second": {"r²SCAN+rVV10": -0.1, "HSE06-D3(BJ)": -1.8, "rev-vdW-DF2": 1.3, "RPBE": 1.0}, "spread_in_decades": 3.1}, {"celsius": 550, "log10_per_second": {"r²SCAN+rVV10": 2.3, "HSE06-D3(BJ)": 0.9, "rev-vdW-DF2": 3.4, "RPBE": 3.2}, "spread_in_decades": 2.5}, {"celsius": 700, "log10_per_second": {"r²SCAN+rVV10": 3.9, "HSE06-D3(BJ)": 2.8, "rev-vdW-DF2": 4.9, "RPBE": 4.7}, "spread_in_decades": 2.1}]}, {"of": "Backwards from the path's end over the saddle. The molecule can desorb instead, so this doesn't rank gases by how readily they react.", "rates": [{"celsius": 400, "log10_per_second": {"r²SCAN+rVV10": 0.2, "HSE06-D3(BJ)": 0.3, "rev-vdW-DF2": null, "RPBE": null}}, {"celsius": 550, "log10_per_second": {"r²SCAN+rVV10": null, "HSE06-D3(BJ)": 2.3, "rev-vdW-DF2": null, "RPBE": null}}]}]}, "notes": ["HSE06-D3(BJ)'s values are less sure, since the program warned of the path's end and the surface after the step (gap may close)."], "states": {"about": "All of these are r²SCAN+rVV10's, unless a key names another method. An atom's number is its place in the cell, and a bonded neighbour is any atom within about 1.3 times the sum of the covalent radii, which at a saddle can be a mere contact. Energies count from the surface before the step, with any arriving gas far away. An imaginary wavenumber is from DFT's curvature along a direction that the optimiser's model gave, so its size is a lower limit. Stiff vibrations are the harmonic ones above 1300 cm⁻¹, of the atoms around the reacting bonds alone. A slab's gap and edges are those of the whole thin slab at its k-points, surface states and underside included, so they aren't the material's own. Those points omit Γ, so they can overstate even the slab's gap, and serve only to compare states. Where a molecule has no bound empty level, its LUMO is a state of its box. The dipole is the whole cell's, and is positive where its positive end is on top.", "in_order": [{"state": "the surface before the step", "is": "a minimum", "energy_eV": 0.0, "lengths_Å": {"C119–H113": 4.8, "Ga114–C119": 1.98, "In2–H113": 1.74}, "bonded_neighbours_Å": {"In2": "H113 1.74, N22 2.17, N23 2.18, N6 2.21", "H113": "In2 1.74", "Ga114": "N6 1.89, C115 1.95, C119 1.98", "C119": "H121 1.09, H122 1.09, H120 1.10, Ga114 1.98"}, "bader_charges_e": {"In2": 1.42, "H113": -0.36, "Ga114": 1.36, "C119": -0.44}, "gap_eV": {"r²SCAN+rVV10": 1.22, "HSE06-D3(BJ)": 1.85}, "band_edges_from_the_vacuum_eV": {"r²SCAN+rVV10": {"highest_filled": -5.31, "lowest_empty": -4.1}, "HSE06-D3(BJ)": {"highest_filled": -5.68, "lowest_empty": -3.83}}, "dipole_e_Å": 0.6}, {"state": "the path's start", "is": "a minimum", "energy_eV": 0.09, "lengths_Å": {"C119–H113": 3.0, "Ga114–C119": 1.98, "In2–H113": 1.73}, "other_bonds_since_the_reactants": "N5–Ga114 formed"}, {"state": "the saddle", "is": "a saddle", "energy_eV": 1.79, "lengths_Å": {"C119–H113": 1.48, "Ga114–C119": 2.2, "In2–H113": 1.96}, "angles_deg": {"Ga114–C119–H113": 70, "In2–H113–C119": 167}, "imaginary_wavenumber_per_cm": 1255, "bonded_neighbours_Å": {"In2": "H113 1.96, N23 2.19, N22 2.25, N6 2.29", "H113": "In2 1.96", "Ga114": "C115 1.97, C119 2.20, N6 1.99, N5 2.07", "C119": "H120 1.09, H122 1.09, H121 1.11, Ga114 2.20"}, "bader_charges_e": {"In2": 1.04, "H113": -0.01, "Ga114": 1.49, "C119": -0.39}, "gap_eV": {"r²SCAN+rVV10": 0.52, "HSE06-D3(BJ)": 0.79}, "dipole_e_Å": 0.72, "other_bonds_since_the_reactants": "N5–Ga114 formed"}, {"state": "the path's end", "is": "a minimum", "energy_eV": 0.14, "lengths_Å": {"C119–H113": 1.09, "Ga114–C119": 3.91, "In2–H113": 3.64}, "bonded_neighbours_Å": {"In2": "N23 2.11, N22 2.12, N6 2.18", "H113": "C119 1.09", "Ga114": "N6 1.94, N5 1.95, C115 1.94", "C119": "H120 1.09, H113 1.09, H121 1.09, H122 1.10"}, "bader_charges_e": {"In2": 1.27, "H113": -0.02, "Ga114": 1.39, "C119": -0.06}, "gap_eV": {"r²SCAN+rVV10": 0.57, "HSE06-D3(BJ)": 0.69}, "dipole_e_Å": 1.09, "other_bonds_since_the_reactants": "N5–Ga114 formed"}, {"state": "the surface after the step", "is": "a minimum", "stiff_vibrations_per_cm": [1445, 1447, 3030, 3112, 3140], "bonded_neighbours_Å": {"In2": "N23 2.12, N22 2.13, N6 2.18", "Ga114": "C115 1.94, N6 1.94, N5 1.95"}, "bader_charges_e": {"In2": 1.25, "Ga114": 1.38}, "gap_eV": {"r²SCAN+rVV10": 0.56, "HSE06-D3(BJ)": 0.69}, "band_edges_from_the_vacuum_eV": {"r²SCAN+rVV10": {"highest_filled": -4.11, "lowest_empty": -3.55}, "HSE06-D3(BJ)": {"highest_filled": -4.0, "lowest_empty": -3.31}}, "dipole_e_Å": 0.93, "other_bonds_since_the_reactants": "N5–Ga114 formed"}, {"state": "the leaving gas", "is": "a molecule of CH₄", "lengths_Å": {"C119–H113": 1.09}, "bonded_neighbours_Å": {"H113": "C119 1.09", "C119": "H121 1.09, H122 1.09, H113 1.09, H120 1.09"}, "bader_charges_e": {"H113": -0.01, "C119": 0.02}, "homo_lumo_gap_eV": {"r²SCAN+rVV10": 9.74, "HSE06-D3(BJ)": 10.18}}]}, "structures": {"about": "Positions in Å of the reacting groups and the atoms that hold them, with the vacuum along +z. The slab is periodic in its plane, so two bonded atoms may be printed a cell apart. The minima and saddles are r²SCAN+rVV10's.", "the path's start": "In2 5.33 2.80 14.98; N5 1.95 5.05 14.86; N6 5.06 4.97 14.91; N22 3.60 2.15 13.79; N23 7.05 2.15 13.77; H113 5.59 2.14 16.55; Ga114 3.52 5.18 16.30; C115 3.57 6.95 17.19; C119 3.12 3.60 17.43; H120 3.88 3.44 18.20; H121 2.17 3.82 17.93; H122 3.02 2.64 16.92", "the saddle": "In2 5.32 2.76 15.06; N5 2.01 5.02 14.91; N6 5.06 5.03 14.88; N22 3.61 2.14 13.74; N23 7.02 2.15 13.82; H113 4.27 3.21 16.65; Ga114 3.61 5.26 16.21; C115 3.59 6.84 17.38; C119 3.24 3.63 17.64; H120 3.90 3.61 18.50; H121 2.38 4.27 17.89; H122 2.81 2.63 17.50", "the path's end": "In2 5.29 2.86 14.72; N5 2.03 5.02 14.94; N6 5.05 5.01 14.96; N22 3.55 2.13 13.74; N23 7.06 2.15 13.81; H113 2.97 2.17 17.43; Ga114 3.54 5.17 16.16; C115 3.51 5.47 18.07; C119 1.93 1.85 17.42; H120 1.68 1.44 18.40; H121 1.27 2.70 17.25; H122 1.78 1.06 16.68"}, "notes_on_the_results": {"doubts": ["As relaxed, the path's start differs from the surface as it was built and described: it has gained 1 N–Ga bond.", "In at least one state a carrier lies partly on the slab's held underside, so the energies may differ from a thick crystal's."]}, "run_times": ["relaxations with the learned potential PET-MAD and D3(BJ) (122 atoms): 58 s on 8 vCPUs (Intel Xeon).", "search for the step's paths with the learned potential PET-MAD and D3(BJ) (122 atoms): 1,995 s on 16 vCPUs (Intel Xeon).", "r²SCAN+rVV10 relaxation in our DFT code, with the learned potential PET-MAD choosing the steps, 4 runs (117 to 122 atoms): 101 to 324 s each on 16 vCPUs (AMD EPYC, Intel Xeon).", "r²SCAN+rVV10 single point in our DFT code, with a search for lower electronic states, 9 runs (117 to 122 atoms): 170 to 1,861 s each on 16 vCPUs (AMD EPYC, AMD EPYC 9755, Intel Xeon).", "r²SCAN+rVV10 search for saddles and their ends in our DFT code, with the learned potential PET-MAD choosing the steps (122 atoms): 3,616 s on 16 vCPUs (AMD EPYC).", "search for the lowest product with the learned potential PET-MAD and D3(BJ) (122 atoms): 239 s on 16 vCPUs (AMD EPYC).", "r²SCAN+rVV10 relaxation of a molecule in our DFT code, with the learned potential PET-MAD choosing the steps (5 atoms): 16 s on 8 vCPUs (AMD EPYC).", "r²SCAN+rVV10 single point of a molecule in our DFT code, with a search for lower electronic states (5 atoms): 19 s on 8 vCPUs (AMD EPYC 9755).", "rev-vdW-DF2 single point in our DFT code, with a search for lower electronic states, 2 runs (117 to 122 atoms): 228 to 246 s each on 16 vCPUs (Intel Xeon, Intel Xeon 6975P-C).", "RPBE single point in our DFT code, with a search for lower electronic states, 2 runs (117 to 122 atoms): 202 to 294 s each on 16 vCPUs (AMD EPYC 9755).", "HSE06-D3(BJ) single point in our DFT code, with a search for lower electronic states, 2 runs (117 to 122 atoms): 27 to 29 s each on one H100.", "rev-vdW-DF2 single point of a molecule in our DFT code, with a search for lower electronic states (5 atoms): 29 s on 8 vCPUs (Intel Xeon).", "RPBE single point of a molecule in our DFT code, with a search for lower electronic states (5 atoms): 8 s on 8 vCPUs (AMD EPYC).", "HSE06-D3(BJ) single point of a molecule in our DFT code, with a search for lower electronic states (5 atoms): 14 s on 8 vCPUs (AMD EPYC 9755).", "rev-vdW-DF2 single points on 3 structures in our DFT code, with a search for lower electronic states (122 atoms): 911 s on 16 vCPUs (Intel Xeon).", "RPBE single points on 3 structures in our DFT code, with a search for lower electronic states (122 atoms): 550 s on 16 vCPUs (AMD EPYC).", "HSE06-D3(BJ) single points on 3 structures in our DFT code, with a search for lower electronic states (122 atoms): 90 s on one H100.", "r²SCAN+rVV10 force constants by finite differences in our DFT code, 4 runs (117 to 122 atoms): 1,650 to 4,650 s each on 16 vCPUs (Intel Xeon).", "r²SCAN+rVV10 force constants by finite differences in our DFT code (5 atoms): 72 s on 8 vCPUs (AMD EPYC 9755)."]}